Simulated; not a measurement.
{"step": "cyclo[C(CHCH3)CHCHCHCH]* → cyclo[C(CHCH2)CHCHCHCH]* + H*", "face": "IrSi(011)", "about": "Part of a network of reactions for the thermal atomic layer deposition of IrSi on itself. The slab was cut from the crystal at rev-vdW-DF2's lattice (a = 5.556, b = 3.295, c = 6.265 Å), and is 7.4 Å thick, with its lowest 50% of atoms held and Si outermost. In rev-vdW-DF2 it had the lowest surface energy, by only 1 to 3%, of 38 endings of 9 low-index faces that aren't polar, each in its smallest cell, at chemical potentials midway between those of the film's equilibria with its two neighbouring solids. In rev-vdW-DF2's tests of this slab with Cl, CO and an adatom, a finer k-mesh than the energies' moved an energy of adsorption by up to 0.03 eV (1.6%), and more held layers by 0.07 eV (4.1%), where the percentages are of those energies' mean size.", "method": "Plane-wave PAW DFT in our DFT code. rev-vdW-DF2 made the structures and vibrations, from starts that learned potentials proposed, and r²SCAN+rVV10, optB88-vdW and RPBE are single points on those structures. optB88-vdW is close kin to rev-vdW-DF2, so their agreement shows little, and RPBE has no dispersion, so it binds large fragments too weakly. A star marks what is adsorbed. Each fragment is alone in its cell on a clean face, where a film that grows is crowded and rough. Energies are electronic, with no zero-point energy unless they say so. The slab is Ir48Si48, with its lowest 48 atoms held, in a cell of 1.57 nm² by 25 Å, with a dipole correction. Its k-mesh is 2×2 shifted for structures and 2×2 shifted for energies, which are extrapolated from a Gaussian smearing of 0.2 eV. Each energy had a search for lower electronic states. rev-vdW-DF2's also tested for a magnet, and the other methods have spin only where it found one. Wavenumbers are with the slab held still, so by the reduced mass the stretch of a bond to one of its atoms is too low, by up to about half where that atom is much the lighter. Reactants and products are each at their lowest found, and apart, from runs that aren't among those timed here. Free molecules and solids were relaxed in rev-vdW-DF2 too, in cells and meshes of their own, and each method has one cutoff for them and the slab. Atoms count as bonded within 1.22 times the sum of their covalent radii plus 0.1 Å, and hollows of different stacking aren't told apart.", "search": "The learned potential PET-MAD began 18 scans and 40 guesses with the bonds half made, and refined the lowest, which it also tried at 24 other places. Another learned potential climbed from 32 copies of the lowest tops. DFT tried 3 of the lowest paths, and a lower one may exist. Moves between sites and conformers are taken to be faster than the step. One calculator jumped between all these structures, which is the likely cause of any warning on its trajectory's energy.", "known_errors": ["Against 15 barriers of small molecules on Ru, Rh, Ir and NiAl, derived from measurements (three are those of functionals that match molecular beams, one of them RPBE), the mean absolute error was 0.41 eV (46% of the mean size) in rev-vdW-DF2, 0.50 (55%) in r²SCAN+rVV10, 0.35 (39%) in optB88-vdW and 0.16 (18%) in RPBE. On average rev-vdW-DF2 put the 7 from the gas 0.56 eV (77%) too low, the 5 splittings on the surface 0.29 eV (31%) too low and the 3 recombinations 0.28 eV (22%) too high. In rev-vdW-DF2, 29 differences between them of over 0.2 eV (0.87 on average) were 58% off, and 86% had the right sign. So rev-vdW-DF2 missed our pass mark (0.2 eV and 25%, with differences under 50% off and 85% right in sign). RPBE met it. Trends between faces are barely tested. No measured case had a halogen, a precursor or a large ligand, or was on Mo or a silicide.", "A random 162 steps were searched again on PET-MAD alone, about three times as hard and from another seed. In rev-vdW-DF2 its top was over 0.1 eV lower (about 14% of a typical barrier) in 24, and that much higher in 11. Only 10 of the lower ones were converged saddles that lead to the products, and those were at most 0.5 eV lower.", "As a test of the program alone, VASP made r²SCAN+rVV10 single points on the same structures for 1099 steps of smaller fragments without spin. Its barriers differed from our DFT code's by a mean 0.004 eV (0.6% of their mean size), and by at most 0.03."], "outcome": "The top is a saddle that was converged on DFT's forces, with a negative curvature along its mode. DFT relaxations from its two sides gave the structures before and after it. Those could stop at 0.05 eV/Å, so either may be a shelf and no true minimum.", "top_above_the_reactants_eV": {"rev-vdW-DF2": 1.21, "r²SCAN+rVV10": 1.24, "optB88-vdW": 1.27, "RPBE": 1.24, "range": "0.06 eV, 5% of their mean size (0.06 eV without RPBE)"}, "top_above_the_free_molecule_eV": {"rev-vdW-DF2": -1.05, "r²SCAN+rVV10": -1.42, "optB88-vdW": -0.91, "RPBE": 0.51, "range": "1.93 eV, 198% of their mean size (0.51 eV without RPBE)", "signs": "differ, but only by RPBE's"}, "reaction_energy_eV": {"rev-vdW-DF2": 0.31, "r²SCAN+rVV10": 0.2, "optB88-vdW": 0.43, "RPBE": 0.51, "range": "0.31 eV, 86% of their mean size (0.23 eV without RPBE)", "signs": "agree"}, "rates": {"about": "By transition-state theory, at kT/h over the highest in free energy of the top and the two sides, with no tunnelling, diffusion or count of equivalent paths. Where two fragments meet, a constant is per site, and is to be multiplied by both coverages. The adsorbate's atoms vibrate harmonically on a rigid slab, with imaginary modes and those under 50 cm⁻¹ raised to that, which understates the entropy of what is loosely bound.", "°C": [200, 300, 400], "forward": {"rev-vdW-DF2_zero_point_change_to_the_top_eV": -0.2, "rev-vdW-DF2_prefactor_over_the_top_at_300_°C_per_s": "3.8e+12", "log10_rate_constant_per_s": {"rev-vdW-DF2": [1.8, 3.7, 5.1], "r²SCAN+rVV10": [1.4, 3.4, 4.8], "optB88-vdW": [1.1, 3.2, 4.6], "RPBE": [1.5, 3.5, 4.9], "range": [0.7, 0.5, 0.5], "range_without_RPBE": [0.7, 0.5, 0.5]}}, "backward": {"rev-vdW-DF2_zero_point_change_to_the_top_eV": -0.08, "rev-vdW-DF2_prefactor_over_the_top_at_300_°C_per_s": "9.2e+12", "log10_rate_constant_per_s": {"rev-vdW-DF2": [4.2, 5.7, 6.9], "r²SCAN+rVV10": [2.6, 4.5, 5.8], "optB88-vdW": [4.8, 6.3, 7.3], "RPBE": [6.0, 7.3, 8.1], "range": [3.4, 2.8, 2.3], "range_without_RPBE": [2.2, 1.8, 1.5]}}, "from_the_gas": {"about": "Of an ideal gas that is trapped at every collision, and then either leaves or takes this step, on 15 sites a nm².", "collisions_per_site_and_s_at_10_Pa": [8400.0, 7600.0, 7100.0], "log10_chance_per_collision": {"rev-vdW-DF2": [0.0, 0.0, 0.0], "r²SCAN+rVV10": [0.0, 0.0, 0.0], "optB88-vdW": [0.0, 0.0, 0.0], "RPBE": [-10.7, -9.9, -9.3], "range": [10.7, 9.9, 9.3], "range_without_RPBE": [0.0, 0.0, 0.0]}}}, "in_rev-vdW-DF2": {"apart": {"cyclo[C(CHCH3)CHCHCHCH]*": "C to 1 Si (×2); C to 1 Ir", "cyclo[C(CHCH2)CHCHCHCH]*": "C to 1 Si (×2); C to 1 Ir (×2)", "H*": "H to 1 Ir"}, "along_the_path": {"before": {"eV_against_the_top_on_the_structures_mesh": -0.87, "parting_C1–H4_Å": 1.1, "bonded": "C to 1 Si (×2); C to 1 Ir (×2)"}, "top": {"eV_against_the_top_on_the_structures_mesh": 0.0, "parting_C1–H4_Å": 1.41, "bonded": "H to 1 Ir; C to 1 Si (×2); C to 1 Ir"}, "after": {"eV_against_the_top_on_the_structures_mesh": -0.32, "parting_C1–H4_Å": 2.69, "bonded": "H to 1 Ir; C to 1 Si (×2); C to 1 Ir"}}, "at_the_top": {"bonds_to_the_slab_Å": {"H4–Ir(s)": [1.83], "C8–Si(s)": [1.92], "C10–Ir(s)": [2.24], "C12–Si(s)": [1.97]}, "own_bonds_Å": {"C1–C5": 1.4, "C5–C7": 1.42, "C7–C8": 1.51, "C8–C10": 1.55, "C10–C12": 1.53, "C7–C14": 1.38, "C12–C14": 1.46}, "bader_charge_e": -1.0, "bader_charges_e": {"C1": -0.06, "C5": -0.0, "C7": -0.02, "C8": -0.58, "C10": -0.09, "C12": -0.52, "C14": -0.04}, "work_function_eV": {"clean": 4.95, "with_it": 4.44}, "d_band_centre_of_the_bonded_atoms_when_clean_eV": -2.08, "largest_move_of_a_slab_atom_Å": 0.16, "wavenumbers_cm-1": "726i 81 112 177 201 244 249 297 390 436 467 581 609 627 662 734 798 809 825 864 875 917 930 937 995 1004 1031 1106 1129 1158 1186 1220 1234 1264 1290 1408 1477 1530 2950 2990 3001 3021 3034 3087 3090", "structure_Å": "C1 0.00 0.00 2.48; H2 -0.55 -0.95 2.51; H3 -0.56 0.86 2.85; H4 -0.14 0.22 1.10; C5 1.38 -0.03 2.68; H6 1.90 0.93 2.79; C7 2.20 -1.17 2.43; C8 3.60 -1.05 1.89; H9 4.33 -0.54 2.54; C10 4.00 -2.49 1.48; H11 4.99 -2.82 1.81; C12 2.84 -3.39 1.93; H13 3.07 -4.32 2.45; C14 1.82 -2.50 2.48; H15 0.85 -2.85 2.83; Ir(s) -0.55 0.41 -0.68; Si(s) 3.50 -0.34 0.11; Ir(s) 4.12 -2.56 -0.76; Si(s) 2.17 -3.76 0.12"}}, "notes": ["No barrier was sought between the gas and its adsorbed state."], "run_times": ["a search for a fragment's poses with the learned potential PET-MAD (111 atoms): 788 s on 16 vCPUs (Intel Xeon).", "a search for a step's saddles with the learned potential PET-MAD (111 atoms): 702 s on 16 vCPUs (AMD EPYC).", "rev-vdW-DF2 search for a saddle and its ends in our DFT code, with the learned potential PET-MAD choosing the steps, 2 runs (111 atoms): 630 to 2,439 s each on 16 vCPUs (AMD EPYC, Intel Xeon).", "rev-vdW-DF2 relaxation of a slab in our DFT code (96 atoms): 55 s on 16 vCPUs (AMD EPYC).", "rev-vdW-DF2 single point on a slab in our DFT code, with a search for lower electronic states, 3 runs (96 to 111 atoms): 29 to 274 s each on 16 vCPUs (AMD EPYC).", "r²SCAN+rVV10 single point on a slab in our DFT code, with a search for lower electronic states, 2 runs (96 to 111 atoms): 116 to 158 s each on 16 vCPUs (AMD EPYC).", "optB88-vdW single point on a slab in our DFT code, with a search for lower electronic states, 2 runs (96 to 111 atoms): 31 to 60 s each on 16 vCPUs (AMD EPYC, Intel Xeon).", "RPBE single point on a slab in our DFT code, with a search for lower electronic states, 2 runs (96 to 111 atoms): 21 to 44 s each on 16 vCPUs (AMD EPYC, Intel Xeon).", "searches for saddles and their ends with a learned potential, and not DFT (111 atoms): 25 s on one shared H100.", "rev-vdW-DF2 force constants of an adsorbate by finite differences in our DFT code, 3 runs (111 atoms): 592 to 701 s each on 16 vCPUs (AMD EPYC)."]}